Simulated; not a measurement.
{"formula": "Sc3ZrAu4", "space_group": "R-3m", "property": "Bader charges", "method": {"name": "r²SCAN, with Bader's analysis of the density", "program": "our DFT code", "known_error": "In our tests on over 100 crystals, our DFT code's and VASP's mean charges of an element differed by 0.01 e in the median, and by about 0.3 e at most, in perchlorates, where our DFT code's match a calculation with all the electrons."}, "notes": ["A Bader charge is not an oxidation state: in a salt it's usually smaller, and in an alloy it also counts how the atoms share the space.", "Our own script averages the atoms' charges, and gives any maximum of the density on a bond between two like atoms of a non-metal or metalloid to those atoms.", "Electrons between the atoms, as in an electride, count as an atom's unless the density has a maximum there.", "The values leave out spin–orbit coupling."], "caution": "The crystal's structure or ground state is in some doubt; see the notes after the results.", "values": {"mean_charges_e": {"Sc": 1.65, "Zr": 1.67, "Au": -1.66}, "mean_basin_volumes_Å3": {"Sc": 11.0, "Zr": 14.7, "Au": 27.2}}, "structure": {"cell": {"a": 4.789, "c": 23.61}, "sites": [["Sc", "3a", 0, 0, 0], ["Sc", "6c", 0, 0, 0.2512], ["Zr", "3b", 0, 0, 0.5], ["Au", "6c", 0, 0, 0.1238], ["Au", "6c", 0, 0, 0.3746]], "relaxed_in": "r²SCAN", "starting_structure": "a calculated one from the Alexandria database"}, "ground_state": {"method": "r²SCAN", "program": "our DFT code", "energy_above_hull_meV_per_atom": 41, "magnetic_order": "none"}, "notes_on_the_results": {"notes": ["The remaining notes are on the crystal's structure and ground state.", "Another structure of this formula, one from our own calculations in space group Cm, lies 41 meV per atom below the crystal."]}, "run_times": {"this_property": ["Our DFT code, r²SCAN single point with Bader charges (8 atoms, 784 k-points): 22 s on 4 vCPUs (AMD EPYC)."]}}